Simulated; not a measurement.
{"formula": "CuSeO3", "space_group": "P-1", "property": "magnetic ground state among collinear orders", "method": {"name": "r²SCAN+U (U = 3 eV on Cu)", "program": "dft", "known_error": "It can choose the wrong order, or give one to a crystal that really has none, and on three antiferromagnets of divalent Cu in our tests, r²SCAN with a U made the strongest coupling 1.3 to 1.9 times the measured one. Its competing phases and elements may have used one too. Put on one zero, their energies agreed within 0.13 meV per atom in nine of ten, but about one magnetic run in fifty ended in another state."}, "notes": ["The moments are spins alone, and a site's is that within a sphere whose radius is about 0.4 of its atom's shortest bond.", "A label such as Cu1 counts that element's sites, in the structure's order.", "In our tests on ten oxides and oxychlorides of divalent Cu, the gap in r²SCAN with a U missed measured ones by 0.4 eV on average, and was from 1.0 too narrow to 0.4 too wide."], "caution": "Some of these results are doubtful; see the notes after them.", "structure": {"cell": {"a": 4.727, "b": 8.826, "c": 10.677, "alpha": 65.92, "beta": 88.41, "gamma": 88.73}, "sites": [["Cu", "1a", 0, 0, 0], ["Cu", "1b", 0, 0, 0.5], ["Cu", "2i", 0.033, 0.6463, 0.3379], ["Cu", "2i", 0.4729, 0.9877, 0.2559], ["Se", "2i", 0.0238, 0.7569, 0.8331], ["Se", "2i", 0.421, 0.302, 0.8762], ["Se", "2i", 0.4532, 0.2715, 0.4756], ["O", "2i", 0.0639, 0.1923, 0.3318], ["O", "2i", 0.1221, 0.0708, 0.1457], ["O", "2i", 0.2046, 0.3996, 0.4933], ["O", "2i", 0.2265, 0.7039, 0.1585], ["O", "2i", 0.2847, 0.4381, 0.7263], ["O", "2i", 0.2982, 0.0795, 0.5744], ["O", "2i", 0.314, 0.7743, 0.3873], ["O", "2i", 0.3116, 0.1148, 0.8767], ["O", "2i", 0.3715, 0.7941, 0.8324]], "relaxed_in": "r²SCAN+U (U = 3 eV on Cu)", "starting_structure": "a measured one from the Crystallography Open Database"}, "values": {"magnetic_order": "antiferromagnetic", "kind_of_order_is_decided_in_this_method": true, "net_moment_μB_per_formula_unit": 0.0, "site_moments_μB": {"Cu1": [0.71, -0.71], "Cu2": [0.69, -0.69], "Cu3": [0.71, -0.71], "Cu4": [0.72, -0.72], "O1": [0.07, -0.07], "O3": [0.05, -0.05], "O4": [0.04, -0.04], "O5": [0.06, -0.06], "O6": [0.1, -0.1], "O8": [0.06, -0.06], "O9": [0.05, -0.05]}, "list_of_orders": [{"order": "the ground state's order (spins opposed in all of the Cu3–Cu3 pairs at 3.38 Å, all of the Cu2–Cu4 pairs at 3.43 Å, all of the Cu3–Cu4 pairs at 3.49 Å, all of the Cu1–Cu4 pairs at 3.54 Å and none of the Cu2–Cu4 pairs at 3.70 Å)", "energy_meV_per_magnetic_atom": -10.0}, {"order": "spins opposed in none of the Cu3–Cu3 pairs at 3.38 Å, all of the Cu2–Cu4 pairs at 3.43 Å, all of the Cu3–Cu4 pairs at 3.49 Å, all of the Cu1–Cu4 pairs at 3.54 Å and none of the Cu2–Cu4 pairs at 3.70 Å", "energy_meV_per_magnetic_atom": -10.0}, {"order": "spins opposed in none of the Cu3–Cu3 pairs at 3.38 Å, none of the Cu2–Cu4 pairs at 3.43 Å, none of the Cu3–Cu4 pairs at 3.49 Å, all of the Cu1–Cu4 pairs at 3.54 Å and all of the Cu2–Cu4 pairs at 3.70 Å", "energy_meV_per_magnetic_atom": -9.1}, {"order": "parallel spins", "energy_meV_per_magnetic_atom": 0}]}, "measured": ["Measured on CuSeO3 (Pnma): saturation moment per atom 0.14 μB (powder, magnetometry).", "Measured on CuSeO3 (Pnma): saturation moment per atom 0.16 μB (powder, SQUID magnetometry in 1 T)."], "ground_state": {"method": "r²SCAN+U", "program": "dft", "energy_above_hull_meV_per_atom": 0}, "notes_on_the_results": {"notes": ["By their coarse meshes of k-points, the list's energies can be several meV off.", "Spins are opposed in all of the Cu3–Cu3 pairs at 3.38 Å and in all of the Cu2–Cu4 pairs at 3.42 Å. The pairs that O bridges at over 140° are Cu–O–Cu at 3.69 Å (141°), all parallel.", "This is the lowest state found from 46 collinear starts. The list's distances and energies, per Cu, are from rougher runs with fewer k-points, on the structure relaxed from parallel spins. With the two compared states relaxed and with the full k-points, this state lies 10.4 meV per Cu below parallel spins. The list leaves out further states, from −9.0 up.", "The electrons with a U may settle in several states, and this is the lowest that a search found in this cell."]}}